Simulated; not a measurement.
{"formula": "CaCr2P2", "space_group": "I4/mmm", "property": "magnetic ground state among collinear orders", "method": {"name": "r²SCAN", "program": "dft", "known_error": "On metals of V to Ni other than oxides and halides in our tests, it told rightly whether a magnet has a net moment or is an antiferromagnet in 82 of 96, made strong magnets' net moments 14% too large on average, and gave moments to 13 of 22 that have no magnetic order. Its competing phases and elements may have used one too. Put on one zero, their energies agreed within 0.13 meV per atom in nine of ten, but about one magnetic run in fifty ended in another state."}, "notes": ["The moments are spins alone, and a site's is that within a sphere whose radius is about 0.4 of its atom's shortest bond.", "r²SCAN can give a metal moments that are too large, or that the real one lacks, and can choose the wrong order.", "r²SCAN's large moments on Cr made several metals' volumes over 5% too large in our tests."], "caution": "Some of these results are doubtful; see the notes after them.", "structure": {"cell": {"a": 3.897, "c": 11.399}, "sites": [["Ca", "2a", 0, 0, 0], ["Cr", "4d", 0, 0.5, 0.25], ["P", "4e", 0, 0, 0.3692]], "relaxed_in": "r²SCAN", "starting_structure": "a calculated one, made by putting other elements into a structure from the Materials Project or the Crystallography Open Database and relaxing it with the learned potential PET-OMat"}, "values": {"magnetic_order": "antiferromagnetic", "kind_of_order_is_decided_in_this_method": true, "net_moment_μB_per_formula_unit": 0.0, "site_moments_μB": {"Cr": [2.65, -2.65]}, "list_of_orders": [{"order": "the ground state's order (spins opposed in all of the Cr–Cr pairs at 2.79 Å and none at 5.52 Å)", "energy_meV_per_magnetic_atom": -72}, {"order": "spins opposed in all of the Cr–Cr pairs at 2.79 Å and half at 5.52 Å", "energy_meV_per_magnetic_atom": -66}, {"order": "spins opposed in all of the Cr–Cr pairs at 2.79 Å and all at 5.52 Å", "energy_meV_per_magnetic_atom": -50}, {"order": "spins opposed in none of the Cr–Cr pairs at 2.79 Å and all at 5.52 Å (2.1 μB on Cr)", "energy_meV_per_magnetic_atom": -17.1}, {"order": "parallel spins", "energy_meV_per_magnetic_atom": 0}]}, "ground_state": {"method": "r²SCAN", "program": "dft", "energy_above_hull_meV_per_atom": 0}, "notes_on_the_results": {"notes": ["By their coarse meshes of k-points, the list's energies can be several meV off.", "Spins are opposed in all of the Cr–Cr pairs at 2.76 Å and in none at 3.90 Å. The spins form alternating (100) layers, 1.9 Å apart.", "This is the lowest state found from 17 collinear starts. The list's distances and energies, per Cr, are from rougher runs with fewer k-points, on the structure relaxed from parallel spins. With the two compared states relaxed and with the full k-points, this state lies 129 meV per Cr below parallel spins. The list leaves out further states, from +81 up."]}}